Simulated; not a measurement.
{"formula": "Co2As2O7", "space_group": "Cm", "property": "refractive index and optical absorption", "method": {"name": "r²SCAN+U by independent particles, moved to HSE06's gap, without excitons, local fields, phonons or spin–orbit coupling", "program": "dft", "known_error": "We have no test on magnets, and in our tests on 54 other crystals with direct gaps over 1.2 eV, it missed the refractive index measured below the gap by 3% on average."}, "notes": ["In a magnet one shift for all transitions is crude, and those within an ion's own shell, which colour many such crystals, are missing.", "The onsets share the error of HSE06's gap. In our tests on 44 magnetic insulators of 3d metals, HSE06 missed the measured gap, mostly an edge of absorption, by 0.7 eV on average, and was usually too wide.", "The remaining notes are on the crystal's structure and ground state.", "In our tests on oxides, the gap in r²SCAN with a U missed measured ones by 0.5 eV on average, and was about as often too wide as too narrow.", "r²SCAN+U can choose the wrong magnetic order, or give one to a crystal that really has none."], "caution": "The crystal's structure or ground state is in some doubt; see the notes after the results.", "values": {"refractive_index_at_long_wavelengths": 1.87, "electronic_permittivity": 3.48, "refractive_index_at_589_nm": 1.9, "refractive_index_at_589_nm_by_polarisation": {"at 26° from a": 1.89, "at 38° from c": 1.9, "along b": 1.91}, "birefringence_at_long_wavelengths": 0.015, "birefringence_at_589_nm": 0.017, "abbe_number": 35, "onset_of_direct_absorption_at_1_per_μm_eV": 4.19, "onset_above_band_gap_eV": 0.4, "onset_of_direct_absorption_at_10_per_μm_eV": 5.25, "direct_absorption_at_589_nm_per_μm": 0, "efficiency_of_an_ideal_solar_cell_0.5_μm_thick_by_direct_absorption_percent": 0.1}, "structure": {"cell": {"a": 6.539, "b": 8.54, "c": 4.79, "beta": 102.24}, "sites": [["Co", "4b", 0, 0.1922, 0], ["As", "2a", 0.252, 0, 0.6052], ["As", "2a", 0.7212, 0, 0.4146], ["O", "2a", 0.1162, 0, 0.2645], ["O", "2a", 0.5135, 0, 0.5775], ["O", "2a", 0.9117, 0, 0.715], ["O", "4b", 0.2248, 0.3377, 0.2201], ["O", "4b", 0.2534, 0.168, 0.7908]], "relaxed_in": "r²SCAN+U (U = 2.3 eV on Co)", "starting_structure": "a calculated one from the Materials Project"}, "ground_state": {"method": "r²SCAN+U", "program": "dft", "energy_above_hull_meV_per_atom": 19, "magnetic_order": "antiferromagnetic"}, "notes_on_the_results": {"notes": ["Every transition is moved up by 0.89 eV, which makes the least direct gap 3.82 eV, as in HSE06. The band gap in HSE06 is 3.79 eV, and without phonons nothing is absorbed between the two.", "The transition across r²SCAN+U's least direct gap is weak: its Kane energy 2|p|²/m is 0.38 eV, as a mean over polarisations. That is summed over the 2 transitions within about 0.03 eV of the lowest. The first transition at that point whose mean Kane energy is 1 eV or more lies 1.13 eV higher.", "Direct absorption that is under 1 per μm, but can still matter in a thick piece, begins at the least direct gap of 3.82 eV.", "Some polarisation reaches 1 per μm at 3.92 eV, and at 4.40 eV all of them do, a spread of 0.48 eV. The first polarisation lies along b and the last at 4° from c, 90° apart.", "Up to 11 eV, the mean ε₂, smoothed by 0.1 eV, has peaks of 2.6 at 6.3 eV and 2.8 at 7.3 eV.", "The remaining notes are on the crystal's structure and ground state.", "The crystal's relaxation began in space group P1 with 11 atoms in the primitive cell, and ended within 0.03 Å of the higher symmetry of space group Cm.", "Another structure of this formula, a measured one (COD 2104872) in space group P-1, lies 6 meV per atom below the crystal."]}, "run_times": {"this_property": ["HSE06 single point with band energies (22 atoms, 32 k-points, bands at 4 k-points, spin-polarised): 94 s on 16 vCPUs (AMD EPYC).", "r²SCAN+U single point with independent-particle optics (22 atoms, 168 k-points, 186 bands, k·p interpolation between the k-points, spin-polarised): 3.2 min on 16 vCPUs (AMD EPYC).", "r²SCAN+U single point with independent-particle optics (22 atoms, 168 k-points, 1 k-point for the optics, 53 empty bands, spin-polarised): 2.3 min on 16 vCPUs (AMD EPYC).", "Together these used 1.9 vCPU-hours."]}}